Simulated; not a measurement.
{"formula": "CsMo2O2(PO4)(P2O7)", "space_group": "P2/c", "property": "phonon spectrum", "method": {"name": "harmonic phonons by finite displacements in r²SCAN+U", "program": "Our DFT code for the forces and phonopy 4.13 for the interpolation, with our own scripts for the force constants and sums", "known_error": "In our tests of r²SCAN, 11 of 136 crystals with a measured structure had an imaginary mode, and in 7 crystals whose lowest mode was at 20i to 73i cm⁻¹, VASP's lay within 9 cm⁻¹ of it."}, "notes": ["The LO–TO splitting is from Born charges and ε∞ found by perturbation theory in our DFT code with PBEsol+U, on the crystal as relaxed in PBEsol+U, with a U of 4.38 eV on Mo, so the longitudinal modes and the highest frequency are less sure than the rest.", "The optical frequencies at Γ are without the shift of the longitudinal modes.", "The zone's boundary is listed only where a wave doubles the cell.", "A negative frequency is an imaginary one.", "Wavevectors q are in the reciprocal axes of the conventional cell.", "The remaining notes are on the crystal's structure and ground state.", "The gap in r²SCAN+U may be too narrow, but a U on Mo or W can also open a gap in a crystal that is really a metal.", "r²SCAN+U can choose the wrong magnetic order, or give one to a crystal that really has none.", "A U can give moments to a compound with one d electron that really has none, as it does the metal SrVO₃, and VO₂, whose ions really pair."], "caution": "Some of these results are doubtful; see the notes after them.", "structure": {"cell": {"a": 7.66, "b": 8.481, "c": 9.033, "beta": 101.32}, "sites": [["Cs", "2e", 0, 0.2016, 0.25], ["Mo", "4g", 0.2842, 0.2339, 0.9309], ["P", "2f", 0.5, 0.0462, 0.25], ["P", "4g", 0.3501, 0.4394, 0.6355], ["O", "2f", 0.5, 0.4649, 0.25], ["O", "4g", 0.0784, 0.1601, 0.9146], ["O", "4g", 0.2372, 0.3562, 0.7329], ["O", "4g", 0.2369, 0.4385, 0.0377], ["O", "4g", 0.3735, 0.1513, 0.14], ["O", "4g", 0.384, 0.0516, 0.8342], ["O", "4g", 0.4457, 0.3277, 0.5483]], "relaxed_in": "r²SCAN+U (U = 2.7 eV on Mo)", "starting_structure": "a calculated one from the Materials Project"}, "values": {"has_imaginary_modes": null, "highest_frequency_cm-1": 1256, "optical_frequencies_at_gamma_cm-1": [19, 22, 22, 27, 29, 65, 71, 82, 91, 97, 116, 116, 125, 126, 129, 138, 140, 142, 149, 151, 153, 157, 174, 181, 185, 187, 187, 199, 203, 216, 216, 223, 224, 228, 237, 237, 241, 253, 254, 261, 263, 270, 273, 280, 281, 287, 303, 313, 322, 322, 327, 343, 347, 350, 356, 374, 378, 382, 386, 398, 399, 413, 419, 465, 477, 479, 486, 504, 511, 533, 539, 541, 545, 553, 568, 580, 580, 598, 601, 626, 632, 633, 640, 796, 803, 908, 909, 970, 978, 982, 1000, 1025, 1027, 1032, 1032, 1034, 1036, 1069, 1069, 1074, 1077, 1080, 1080, 1091, 1103, 1108, 1112, 1132, 1209, 1209, 1221], "highest_longitudinal_frequency_at_gamma_cm-1": 1256, "frequencies_at_zone_boundary_cm-1": {"q = (0, 1/2, 0)": [-7, 21, 22, 25, 27, 37, 50, 60, 64, 66, 79, 83, 98, 105, 107, 112, 122, 126, 135, 145, 146, 152, 158, 168, 172, 179, 182, 186, 189, 191, 194, 201, 219, 220, 221, 225, 227, 234, 238, 240, 241, 247, 258, 264, 266, 272, 274, 283, 293, 304, 313, 314, 325, 339, 353, 356, 357, 365, 371, 377, 378, 392, 404, 410, 416, 431, 464, 477, 483, 488, 505, 508, 534, 534, 542, 545, 556, 566, 580, 587, 601, 603, 627, 631, 633, 640, 797, 806, 909, 909, 969, 979, 982, 1001, 1022, 1027, 1029, 1033, 1044, 1063, 1067, 1069, 1074, 1077, 1084, 1092, 1096, 1111, 1115, 1128, 1175, 1206, 1212, 1235], "q = (1/2, 0, 0)": [16, 19, 21, 27, 30, 34, 37, 39, 63, 68, 87, 92, 103, 111, 118, 122, 126, 128, 138, 142, 144, 145, 147, 155, 157, 170, 177, 179, 185, 192, 192, 208, 212, 222, 225, 227, 228, 235, 236, 245, 250, 258, 261, 265, 270, 273, 276, 284, 296, 299, 315, 322, 323, 328, 344, 348, 352, 358, 371, 376, 382, 384, 398, 400, 411, 413, 464, 476, 479, 489, 505, 514, 533, 541, 541, 541, 552, 564, 578, 580, 601, 616, 630, 636, 637, 637, 797, 803, 906, 912, 982, 986, 1000, 1011, 1026, 1030, 1031, 1032, 1035, 1037, 1070, 1070, 1072, 1077, 1080, 1085, 1091, 1102, 1102, 1112, 1132, 1211, 1218, 1256], "q = (0, 0, 1/2)": [20, 20, 25, 25, 54, 54, 65, 65, 68, 68, 81, 81, 86, 86, 109, 109, 133, 133, 135, 135, 147, 147, 161, 161, 174, 174, 185, 185, 190, 190, 199, 199, 213, 213, 222, 222, 227, 227, 239, 239, 250, 250, 253, 253, 274, 274, 287, 287, 301, 301, 312, 312, 325, 325, 354, 354, 363, 363, 379, 379, 392, 392, 400, 400, 420, 420, 473, 473, 485, 485, 508, 508, 540, 540, 551, 551, 558, 558, 577, 577, 606, 606, 627, 627, 638, 638, 799, 799, 911, 911, 973, 973, 991, 991, 1025, 1025, 1036, 1036, 1046, 1046, 1065, 1065, 1080, 1080, 1091, 1091, 1102, 1102, 1124, 1124, 1193, 1193, 1218, 1218], "q = (1/2, 1/2, 0)": [20, 21, 25, 26, 39, 40, 48, 62, 62, 70, 82, 83, 96, 105, 105, 111, 127, 132, 139, 140, 148, 149, 150, 164, 168, 172, 185, 185, 189, 194, 194, 210, 211, 214, 221, 226, 228, 231, 234, 236, 250, 252, 264, 265, 265, 268, 282, 289, 291, 305, 312, 312, 324, 330, 355, 358, 359, 366, 366, 373, 376, 391, 392, 409, 411, 416, 465, 475, 483, 489, 507, 510, 535, 536, 539, 544, 556, 562, 579, 585, 603, 616, 630, 634, 636, 637, 795, 804, 906, 912, 976, 983, 990, 1005, 1021, 1028, 1028, 1034, 1044, 1064, 1064, 1071, 1075, 1076, 1078, 1085, 1094, 1107, 1118, 1127, 1144, 1196, 1230, 1231], "q = (1/2, 0, 1/2)": [20, 20, 26, 26, 46, 46, 61, 61, 79, 79, 84, 84, 88, 88, 108, 108, 126, 126, 131, 131, 147, 147, 153, 153, 173, 173, 185, 185, 198, 198, 206, 206, 216, 216, 223, 223, 227, 227, 236, 236, 247, 247, 254, 254, 272, 272, 285, 285, 303, 303, 313, 313, 326, 326, 353, 353, 360, 360, 378, 378, 388, 388, 398, 398, 409, 409, 470, 470, 486, 486, 508, 508, 536, 536, 546, 546, 557, 557, 577, 577, 609, 609, 632, 632, 638, 638, 800, 800, 908, 908, 979, 979, 1000, 1000, 1025, 1025, 1035, 1035, 1046, 1046, 1065, 1065, 1080, 1080, 1091, 1091, 1096, 1096, 1122, 1122, 1163, 1163, 1239, 1239], "q = (0, 1/2, 1/2)": [20, 20, 27, 27, 57, 57, 61, 61, 74, 74, 80, 80, 88, 88, 103, 103, 105, 105, 130, 130, 139, 139, 165, 165, 181, 181, 183, 183, 196, 196, 208, 208, 212, 212, 221, 221, 228, 228, 240, 240, 251, 251, 265, 265, 280, 280, 281, 281, 306, 306, 316, 316, 318, 318, 358, 358, 367, 367, 372, 372, 381, 381, 394, 394, 413, 413, 470, 470, 484, 484, 507, 507, 537, 537, 552, 552, 559, 559, 581, 581, 604, 604, 627, 627, 639, 639, 800, 800, 910, 910, 973, 973, 992, 992, 1029, 1029, 1030, 1030, 1041, 1041, 1065, 1065, 1079, 1079, 1094, 1094, 1097, 1097, 1124, 1124, 1190, 1190, 1221, 1221], "q = (1/2, 1/2, 1/2)": [21, 21, 25, 25, 51, 51, 70, 70, 73, 73, 81, 81, 84, 84, 103, 103, 107, 107, 127, 127, 139, 139, 155, 155, 178, 178, 182, 182, 202, 202, 211, 211, 216, 216, 222, 222, 229, 229, 240, 240, 251, 251, 267, 267, 276, 276, 282, 282, 304, 304, 313, 313, 319, 319, 356, 356, 366, 366, 370, 370, 380, 380, 393, 393, 408, 408, 468, 468, 485, 485, 508, 508, 533, 533, 551, 551, 556, 556, 580, 580, 607, 607, 628, 628, 641, 641, 800, 800, 909, 909, 979, 979, 997, 997, 1029, 1029, 1030, 1030, 1042, 1042, 1066, 1066, 1078, 1078, 1089, 1089, 1096, 1096, 1124, 1124, 1178, 1178, 1229, 1229]}, "dispersion_cm-1": {"(ζ, 0, 0)": {"ζ = 0": [0, 0, 0, 19, 22, 22, 29, 35, 65, 80, 82, 91, 97, 116, 116, 125, 126, "…", 1112, 1132, 1209, 1221, 1250], "ζ = 1/6*": [-8, 14, 16, 17, 22, 25, 33, 35, 64, 77, 83, 91, 98, 115, 117, "…", 1112, 1132, 1209, 1220, 1251], "ζ = 1/4*": [-4, 16, 19, 23, 25, 26, 35, 35, 64, 75, 84, 91, 99, 114, 117, "…", 1112, 1132, 1210, 1219, 1253], "ζ = 1/2": [16, 19, 21, 27, 30, 34, 37, 39, 63, 68, 87, 92, 103, 111, 118, "…", 1112, 1132, 1211, 1218, 1256]}, "(0, ζ, 0)": {"ζ = 0": [0, 0, 0, 19, 22, 27, 29, 30, 65, 71, 82, 91, 97, 116, 116, 125, 127, "…", 1132, 1170, 1209, 1209, 1238], "ζ = 1/4*": [7, 18, 21, 25, 26, 32, 41, 55, 61, 66, 75, 90, 92, 107, 116, "…", 1130, 1173, 1206, 1211, 1236], "ζ = 1/2": [-7, 21, 22, 25, 27, 37, 50, 60, 64, 66, 79, 83, 98, 105, 107, "…", 1128, 1175, 1206, 1212, 1235]}, "(0, 0, ζ)": {"ζ = 0": [0, 0, 0, 19, 22, 22, 29, 30, 65, 73, 82, 91, 97, 116, 116, 125, 126, "…", 1132, 1176, 1209, 1213, 1221], "ζ = 1/4*": [19, 19, 22, 24, 32, 41, 43, 47, 65, 70, 83, 86, 98, 99, 110, "…", 1130, 1181, 1204, 1214, 1220], "ζ = 1/2": [20, 20, 25, 25, 54, 54, 65, 65, 68, 68, 81, 81, 86, 86, 109, 109, 133, 133, 135, 135, 147, 147, 161, 161, 174, 174, 185, 185, 190, 190, "…", 1091, 1091, 1102, 1102, 1124, 1124, 1193, 1193, 1218, 1218]}}, "density_of_states": {"bin_width_cm-1": 100, "percent_of_modes": [12, 15, 16, 13, 6, 9, 5, 1, 1, 5, 12, 4, 2], "percent_imaginary": "<0.1"}, "mean_frequency_cm-1": null, "zero_point_energy_meV_per_atom": null, "vibrational_entropy_J_per_K_mol_atoms": null, "isochoric_heat_capacity_J_per_K_mol_atoms": null}, "ground_state": {"method": "r²SCAN+U", "program": "our DFT code", "energy_above_hull_meV_per_atom": 0, "magnetic_order": "antiferromagnetic"}, "notes_on_the_results": {"notes": ["The force constants are from frozen waves at 8 distinct wavevectors, on a superlattice that is at least 15 Å across. One more wave was calculated, where the interpolation was imaginary.", "It isn't settled whether any mode is imaginary. The lowest calculated mode is 7i cm⁻¹ at q = (0, 1/2, 0). That mode's stiffness is within the calculation's noise of zero. It has 64% of its kinetic energy on O, 13% on Cs, 12% on Mo and 10% on P. O moves furthest.", "The sums over the modes don't count as values, since they need every mode to be real, which is in doubt. With every imaginary mode taken as a real one of the same size, the sums over the zone give a mean frequency of 477 cm⁻¹, a zero-point energy of 88.8 meV per atom, and at 298 K an entropy of 19.6 and a heat capacity of 16.5 J/(K·mol of atoms). The lowest gap in the spectrum runs from 437 to 464 cm⁻¹.", "The forces are those of its calculated antiferromagnetic order at 0 K.", "The dispersion's lines are in the reciprocal axes of the conventional cell, and run from Γ up to the wave that doubles the primitive cell. A point with * is interpolated, which is least sure for the lowest branches, and can make a real mode imaginary. At ζ = 0 the longitudinal modes have their shift for that direction. A mode with * that lies below the lowest calculated one may be the interpolation's own error. Here the interpolation may well make the lowest modes too soft. Only the lowest and the highest modes are listed, and … stands for the rest."]}, "run_times": {"this_property": ["Our DFT code, r²SCAN+U single point, 295 runs (spin-polarised): from 35 s (38 atoms, 32 k-points) to 14 min (190 atoms, 12 k-points) on 16 vCPUs, summing to 12 h.", "Our DFT code, PBEsol+U single point, 3 runs (38 atoms, spin-polarised): from 28 s (3×3×3 k-mesh) to 88 s (72 k-points) on 16 vCPUs (Intel Xeon), summing to 2.5 min.", "Our DFT code, PBEsol+U search for the lowest filling of the orbitals (38 atoms, 6 k-points, spin-polarised, light settings): 1.9 min on 4 vCPUs (Intel Xeon).", "Our DFT code, PBEsol+U relaxation (38 atoms, 3×3×3 k-mesh, spin-polarised, 8 steps): 42 s on 16 vCPUs (AMD EPYC).", "Our DFT code, PBEsol+U single point with band energies, 2 runs (38 atoms, 72 k-points, spin-polarised): 96 s (bands at 40 k-points) and 2.8 min (bands at 69 k-points) on 16 vCPUs (Intel Xeon).", "Our DFT code, PBEsol+U DFPT permittivity and Born charges with their ground state (38 atoms, 36 k-points, further k-points of its own for the field's response, spin-polarised): 3.1 min on 16 vCPUs (Intel Xeon).", "phonopy, phonon spectrum and thermal properties from given force constants (38 atoms): 15 s on 4 vCPUs (AMD EPYC).", "phonopy, phonon density of states from given force constants (38 atoms): 5 s on 4 vCPUs (AMD EPYC).", "phonopy, phonon dispersion from given force constants (38 atoms): 2 s on 4 vCPUs (AMD EPYC).", "Together these used 200 vCPU-hours."]}}